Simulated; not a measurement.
{"formula": "Sb1.75Y0.25S3", "space_group": "Pnma", "property": "random alloy", "of": {"alloy": "(Sb1-xYx)2S3", "x": 0.125}, "method": {"name": "r²SCAN+rVV10 on a special quasirandom cell of 120 atoms, at 0 K and without the entropy of mixing; the gap is HSE06's without spin–orbit coupling, self-consistent on one k-point, plus what a dense mesh adds in the end members, and with degenerate band edges averaged", "program": "The DFT code, and icet 4.0 for the arrangement", "known_error": "In our tests on 150 semiconductors to which it gave 1 to 4 eV, HSE06 missed the measured gap by 0.3 eV on average, and was up to about 1 eV too narrow in ionic ones."}, "notes": ["A point with no name holds a band edge of an end member, and in the alloy may lie on a valley's slope.", "The distances are means over each shared site's 3 or 5 nearest atoms.", "Y is spread evenly over 2 kinds of site, though real atoms may prefer one.", "Coordinates of k are in the reciprocal axes of the conventional cell."], "caution": "Some of these results are doubtful; see the notes after them.", "values": {"band_gap_eV": 2.12, "band_gap_with_spin_orbit_eV": 2.07, "gap_type": null, "valence_top_at": "Γ", "conduction_bottom_at": "zone-boundary point k = (0, 0, 0.5)", "least_direct_gap_eV": 2.13, "gaps_to_the_conduction_edge_at_other_points_eV": {"near k = (0.04, 0.28, 0.01)": 2.23}, "bowing_at_this_x_eV": null, "end_members_gaps_in_this_structure_eV": {"Sb2S3": 1.82}, "mixing_energy_meV_per_atom": 10.3, "interaction_parameter_eV_per_shared_site": 0.236, "formation_energy_eV_per_atom": -0.572, "density_g_per_cm3": 4.52, "volume_Å3_per_atom": 24.34, "volume_above_vegards_law_percent": 0.2, "mean_nearest_neighbour_distances_Å": {"Sb–S": 2.66, "Y–S": 2.8}}, "structure": {"cell": {"a": 11.301, "b": 3.887, "c": 11.08}, "sites": [[{"Sb": 0.875, "Y": 0.125}, "4c", 0.0239, 0.25, 0.1747], [{"Sb": 0.875, "Y": 0.125}, "4c", 0.3461, 0.25, 0.9663], ["S", "4c", 0.0492, 0.25, 0.6255], ["S", "4c", 0.2089, 0.25, 0.3086], ["S", "4c", 0.3769, 0.25, 0.5587]], "relaxed_in": "r²SCAN+rVV10", "starting_structure": "one between the relaxed Sb2S3 and Y2S3, both begun in the structure of Sb2S3, which is a measured one from the Crystallography Open Database"}, "ground_state": {"method": "r²SCAN+rVV10", "program": "dft", "energy_above_hull_meV_per_atom": 10}, "notes_on_the_results": {"notes": ["The conduction bottom is the mean of levels that lie up to 0.23 eV apart in this cell.", "The direct and indirect gaps are too close to tell which is the smaller.", "The gap with spin–orbit coupling is HSE06's, less the 0.05 eV that the coupling takes from r²SCAN+rVV10's gap in this cell.", "The bowing has no value, since the end members' structures differ too much. Taken as they stand, the gaps would give −2.48 eV.", "That figure is of the gap from Γ to zone-boundary point k = (0, 0, 0.5), which is 1.82 eV in Sb2S3 and 2.05 in Y2S3.", "In the form that it relaxes to, Y2S3 has a gap of 1.41 eV.", "Y2S3 keeps this space group, but differs much from Sb2S3 in its atoms' places or its cell's shape, and the mixing energy and Vegard's law are taken from that form.", "The structure is the supercell's average, in Sb2S3's symmetry, and the atoms lie up to 0.50 Å from its sites. A learned potential took the relaxation's first steps, and DFT finished it.", "The formation energy is relative to rhombohedral Sb, hcp Y (ferromagnetic in r²SCAN+rVV10, unlike the real metal; the moments lower that metal by about 40 meV per Y atom) and orthorhombic S₈.", "The Y₂S₃ on the hull lies 10 meV per atom below a measured form, which is in space group P2_1/m (COD 4030479)."]}, "run_times": {"this_property": ["r²SCAN+rVV10 single point, 2 runs (20 atoms): 5 s (12 k-points) and 15 s (20 k-points, spin-polarised) on 4 vCPUs (AMD EPYC).", "r²SCAN+rVV10 relaxation, 2 runs (20 atoms): 28 s (90 k-points, 5 steps) and 39 s (20 k-points, 8 steps) on 4 vCPUs.", "r²SCAN+rVV10 single point with band energies, 2 runs (20 atoms, 20 k-points): 4 s (bands at 17 k-points) and 9 s (bands at 59 k-points) on 16 vCPUs (AMD EPYC).", "r²SCAN+rVV10 single point with band energies, 2 runs (20 atoms, 20 k-points, bands at 8 k-points): 7 to 8 s each on 4 vCPUs (AMD EPYC).", "r²SCAN+rVV10+SOC single point with band energies (20 atoms, 12 k-points, bands at 13 k-points): 11 s on 16 vCPUs (AMD EPYC).", "The learned potential PET-MAD, first guess at the structure, which DFT may not use (20 atoms): 20 s on 4 vCPUs (AMD EPYC).", "r²SCAN+rVV10 single point, 4 runs (20 atoms): from 16 s (24 k-points, spin-polarised) to 24 s (48 k-points) on 4 vCPUs (AMD EPYC), summing to 78 s.", "r²SCAN+rVV10 single point, 3 runs (20 atoms): from 6 s (90 k-points) to 9 s (96 k-points) on 16 vCPUs (AMD EPYC), summing to 23 s.", "r²SCAN+rVV10 relaxation, 4 runs: from 7 s (20 atoms, 24 k-points, 4 steps) to 4.5 min (120 atoms, 2×2×2 k-mesh, 10 steps) on 16 vCPUs (AMD EPYC), summing to 5.0 min.", "r²SCAN+rVV10 single point with band energies, 3 runs: from 7 s (20 atoms, 72 k-points, bands at 4 k-points) to 69 s (120 atoms, 1 k-point, bands at 6 k-points) on 16 vCPUs (AMD EPYC), summing to 93 s.", "r²SCAN+rVV10 single point with band energies, 2 runs (20 atoms, 6 k-points, bands at 4 k-points): 10 to 12 s each on 4 vCPUs (AMD EPYC).", "The learned potential PET-MAD, relaxations of the shaken end members, with the choice of their supercell (120 atoms): 73 s on 4 vCPUs (AMD EPYC).", "HSE06 single point with band energies, 2 runs (20 atoms, bands at 4 k-points): 28 s (32 k-points) and 39 s (63 k-points) on 32 vCPUs (AMD EPYC).", "HSE06 single point with band energies, 2 runs (20 atoms, 6 k-points, bands at 4 k-points): 38 to 44 s each on 16 vCPUs (AMD EPYC).", "icet and the learned potential PET-MAD, search for a special quasirandom structure, and its relaxation to start DFT from (120 atoms): 3.4 min on 4 vCPUs (AMD EPYC).", "r²SCAN+rVV10+SOC single point with band energies, 3 runs: from 11 s (20 atoms, 6 k-points, bands at 4 k-points) to 2.1 min (120 atoms, 1 k-point, bands at 2 k-points) on 16 vCPUs (AMD EPYC), summing to 2.5 min.", "HSE06 single point with unfolded bands (120 atoms, 1 k-point, bands at 3 k-points): 44 min on 32 vCPUs (AMD EPYC).", "Together these used 28 vCPU-hours.", "Of these, the runs added for a random alloy's supercell (methods run: r²SCAN+rVV10, a learned potential, HSE06, r²SCAN+rVV10+SOC) used 28 vCPU-hours.", "A calculation may also rest on runs that weren't added for it.", "Its runs, timed or not, include those on its pure end members."]}}